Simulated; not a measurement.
{"formula": "Hf3Zr3FeAl2", "space_group": "P-62m", "property": "relaxed structure and formation energy", "method": {"name": "r²SCAN", "program": "dft", "known_error": "On magnetic metals in our tests, it missed measured formation enthalpies by 0.08 eV per atom and volumes by 2% on average. Its competing phases and elements may have used any of our builds. Put on one zero, their energies agreed within 0.13 meV per atom in nine of ten, but about one magnetic run in fifty ended in another state."}, "notes": ["A learned potential took the relaxation's first steps, and DFT finished it. No distortion of lower symmetry was looked for, except any that an order of spins or orbitals brings, so the crystal may be unstable against one.", "The values with spin–orbit coupling rest on a further run, with no atom moved and the spins started along c. All the others leave it out.", "The hull is built from a list of measured and predicted phases of these elements, in the same method. Most of those were relaxed by a learned potential and then loosely by DFT, which in a few left the potential's cell as it was.", "In our tests the cohesive energies of 22 transition metals missed by 0.4 eV per atom on average, and a compound carries its elements' errors in proportion.", "The states at the Fermi level are averaged over about 0.1 eV.", "Our list of phases has no other structure of this formula, so none was compared.", "r²SCAN puts the magnetic metals Cr, Fe and Co too low in energy beside many of their compounds, so one that has been made can seem unstable, most of all where that element is among its competing phases. In our tests, the formation energies of CoSb, Co₂P, Zr₂Co, HfCo₂, FeGe, FeSi and Cr₃Si lay about 0.1 to 0.2 eV per atom above measured ones, but those of Pt's alloys with Cr or Fe (CrPt₃, FePt, FePt₃ and Fe₃Pt) lay about as far below.", "r²SCAN can give a metal moments that are too large, or that the real one lacks, and can choose the wrong order."], "values": {"formation_energy_eV_per_atom": -0.245, "energy_above_hull_meV_per_atom": 65, "cohesive_energy_eV_per_atom": 5.58, "band_gap_eV": 0.0, "states_at_fermi_level_per_eV_per_atom": 0.95, "unenhanced_sommerfeld_coefficient_mJ_per_K2_per_mol_of_atoms": 2.24, "density_g_per_cm3": 8.55, "volume_Å3_per_atom": 19.83, "magnetic_order": "antiferromagnetic", "kind_of_order_is_decided_in_this_method": true, "net_moment_μB_per_formula_unit": 0.0, "formation_energy_with_spin_orbit_eV_per_atom": -0.248, "band_gap_with_spin_orbit_eV": 0.0, "states_at_fermi_level_with_spin_orbit_per_eV_per_atom": 0.94, "dimensions_of_bonding": 3, "is_polar": false, "nearest_neighbours_Å": {"Zr–Fe": 2.59, "Hf–Al": 2.94}, "neighbours": {"Hf": "4 Al at 2.94 Å, 1 Fe at 3.12 Å, 6 Zr (4 at 3.20 and 2 at 3.24 Å) and 2 Hf at 3.29 Å", "Zr": "2 Fe at 2.59 Å (79° apart), 2 Al at 3.01 Å, 6 Hf (4 at 3.20 and 2 at 3.24 Å) and 4 Zr (2 at 3.29 and 2 at 3.48 Å)", "Fe": "6 Zr at 2.59 Å and 3 Hf at 3.12 Å", "Al": "6 Hf at 2.94 Å, 3 Zr at 3.01 Å and 2 Al at 3.29 Å"}, "shortest_distances_of_other_pairs_Å": {"Fe–Fe": 3.29}, "lowest_mixture_of_other_formulas": [{"formula": "Zr4Al3", "space_group": "P6/mmm", "share_of_atoms": 0.518, "formation_energy_eV_per_atom": -0.512, "structure_is_from": "the Materials Project"}, {"formula": "Hf", "share_of_atoms": 0.259}, {"formula": "HfFe2", "space_group": "Fd-3m", "share_of_atoms": 0.167, "formation_energy_eV_per_atom": -0.256, "structure_is_from": "the Materials Project"}, {"formula": "HfZr2", "space_group": "P6/mmm", "share_of_atoms": 0.056, "formation_energy_eV_per_atom": -0.03, "structure_is_from": "OQMD"}], "energy_above_that_mixture_meV_per_atom": 65}, "structure": {"cell": {"a": 7.917, "c": 3.288}, "sites": [["Hf", "3f", 0.3944, 0, 0], ["Zr", "3g", 0.7466, 0, 0.5], ["Fe", "1a", 0, 0, 0], ["Al", "2d", "1/3", "2/3", 0.5]], "relaxed_in": "r²SCAN", "before_relaxation": {"source": "a calculated one from the Open Quantum Materials Database", "space_group": "P-62m", "cell": {"a": 7.918, "c": 3.277}, "sites": [["Hf", "3f", 0.3951, 0, 0], ["Zr", "3g", 0.7479, 0, 0.5], ["Fe", "1a", 0, 0, 0], ["Al", "2d", "1/3", "2/3", 0.5]]}}, "notes_on_the_results": {"notes": ["The formation energy is relative to hcp Hf, ω-Zr (lower in r²SCAN than its usual form), ferromagnetic bcc Fe and fcc Al."]}, "run_times": {"relaxation_and_ground_state": ["The learned potential PET-OMat, first guess at the structure, which DFT may not use (9 atoms): 8 s on 4 vCPUs (AMD EPYC).", "r²SCAN single point, 8 runs (9 atoms): from 11 s (63 k-points, spin-polarised) to 97 s (576 k-points, spin-polarised, light settings) on 4 vCPUs, summing to 7.2 min.", "r²SCAN single point, 10 runs (spin-polarised): from 23 s (18 atoms, 150 k-points, light settings) to 2.6 min (18 atoms, 360 k-points) on 16 vCPUs, summing to 10 min.", "r²SCAN relaxation, 4 runs (spin-polarised): from 20 s (9 atoms, 300 k-points, 5 steps) to 3.0 min (18 atoms, 360 k-points, 4 steps) on 16 vCPUs, summing to 4.5 min.", "r²SCAN single point (18 atoms, 216 k-points, spin-polarised, light settings): 7.5 min on 16 vCPUs (Intel Xeon).", "r²SCAN single point with band energies (18 atoms, 360 k-points, bands at 144 k-points, spin-polarised): 74 s on 16 vCPUs (AMD EPYC).", "r²SCAN single point with density of states (18 atoms, 72 k-points, 576-point k-mesh for the density of states, spin-polarised): 39 s on 16 vCPUs (AMD EPYC).", "r²SCAN+SOC single point with density of states (18 atoms, 72 k-points, 576-point k-mesh for the density of states): 1.8 min on 16 vCPUs (AMD EPYC).", "Together these used 7.4 vCPU-hours."]}}